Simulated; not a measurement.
{"formula": "PbNiCr2O8", "space_group": "P-3m1", "property": "relaxed structure and formation energy", "method": {"name": "r²SCAN+U (U = 2.4 eV on Ni and 1 eV on Cr)", "program": "dft", "known_error": "On oxides and halides with a U in our tests, it missed measured formation enthalpies by 0.03 eV per atom and volumes by 1% on average. Its competing phases and elements may have used any of our builds. Put on one zero, their energies agreed within 0.13 meV per atom in nine of ten, but about one magnetic run in fifty ended in another state."}, "notes": ["A learned potential took the relaxation's first steps, and DFT finished it. No distortion of lower symmetry was looked for, except any that an order of spins or orbitals brings, so the crystal may be unstable against one.", "The values with spin–orbit coupling rest on a further run, with no atom moved and the spins started along c. All the others leave it out. In our tests on four compounds of Pb, formation energies lay 0.12 eV per atom below measured enthalpies on average without the coupling, and 0.03 below with it.", "The hull is built from a list of measured and predicted phases of these elements, in the same method. Most of those were relaxed by a learned potential and then loosely by DFT, which in a few left the potential's cell as it was.", "The energies of the metals with a U, and of O₂, F₂ and Cl₂, each have a shift that is fitted to measured formation enthalpies.", "A label such as O1 counts that element's sites, in the structure's order.", "The formation energy is relative to fcc Pb, Ni's fitted energy, Cr's fitted energy and O₂'s fitted energy.", "Our list of phases has no other structure of this formula, so none was compared.", "In our tests on oxides of divalent Mn or Ni, the gap in r²SCAN with a U was mostly too narrow, by up to 1.8 eV.", "With spin–orbit coupling a gap in r²SCAN+U is usually too narrow, so it needn't be nearer the real one than the gap without.", "r²SCAN+U can choose the wrong magnetic order, or give one to a crystal that really has none."], "caution": "Some of these results are doubtful; see the notes after them.", "structure": {"cell": {"a": 5.431, "c": 6.723}, "sites": [["Pb", "1a", 0, 0, 0], ["Ni", "1b", 0, 0, 0.5], ["Cr", "2d", "1/3", "2/3", 0.2358], ["O", "2d", "1/3", "2/3", 0.9955], ["O", "6i", 0.1664, 0.8336, 0.311]], "relaxed_in": "r²SCAN+U (U = 2.4 eV on Ni and 1 eV on Cr)", "before_relaxation": {"source": "a calculated one from the Alexandria database", "space_group": "P-3m1", "cell": {"a": 5.504, "c": 6.844}, "sites": [["Pb", "1a", 0, 0, 0], ["Ni", "1b", 0, 0, 0.5], ["Cr", "2d", "1/3", "2/3", 0.2357], ["O", "2d", "1/3", "2/3", 0.9962], ["O", "6i", 0.1658, 0.8342, 0.3099]]}}, "values": {"formation_energy_eV_per_atom": -1.593, "energy_above_hull_meV_per_atom": 35, "band_gap_eV": 2.62, "gap_is_direct": true, "least_direct_gap_eV": 2.62, "density_g_per_cm3": 4.81, "volume_Å3_per_atom": 14.31, "magnetic_order": "ferromagnetic", "kind_of_order_is_decided_in_this_method": false, "net_moment_μB_per_formula_unit": 2.0, "formation_energy_with_spin_orbit_eV_per_atom": -1.562, "band_gap_with_spin_orbit_eV": 2.46, "dimensions_of_bonding": 3, "is_polar": false, "nearest_neighbours_Å": {"Cr–O": 1.62, "Ni–O": 2.02, "Pb–O": 2.61}, "neighbours": {"Pb": "6 O at 2.61 Å", "Ni": "6 O at 2.02 Å [NiO₆ octahedron, angles 84 to 96°]", "Cr": "4 O (1 at 1.62 and 3 at 1.65 Å) [CrO₄ tetrahedron]", "O1": "1 Cr at 1.62 Å", "O2": "1 Cr at 1.65 Å, 1 Ni at 2.02 Å (Cr–O–Ni 159°) and 1 Pb at 2.61 Å"}, "shortest_distances_of_other_pairs_Å": {"Pb–Ni": 3.36, "Pb–Cr": 3.51, "Ni–Cr": 3.6}, "lowest_mixture_of_other_formulas": [{"formula": "NiCrO4", "space_group": "Cmcm", "share_of_atoms": 0.5, "formation_energy_eV_per_atom": -1.564, "structure_is_from": "the Materials Project"}, {"formula": "PbCrO4", "space_group": "P2_1/c", "share_of_atoms": 0.5, "formation_energy_eV_per_atom": -1.692, "structure_is_from": "the Materials Project"}], "energy_above_that_mixture_meV_per_atom": 35}, "notes_on_the_results": {"notes": ["Through its 6 O, Pb shares faces with 2 Ni, and corners with 6 Cr. Through its 6 O, Ni shares faces with 2 Pb, and corners with 6 Cr. Through its 4 O, Cr shares corners with 3 Pb and 3 Ni.", "The magnetic order is undecided, since the lowest states are too close to rank with confidence.", "Occupations of the d shells' natural orbitals, out of 1 for each spin, with U = 1 eV on Cr and 2.4 eV on Ni: Ni, majority 0.99 × 3, 0.98 × 2 and minority 0.99 × 3, 0.13 × 2; Cr, majority 0.45 × 2, 0.44, 0.43 × 2 and minority 0.43 × 3, 0.42 × 2.", "The band gap is direct, at A. Both edges of the gap belong to the minority spin. The valence bands are as high at Γ, to within 0.01 eV."]}, "run_times": {"relaxation_and_ground_state": ["The learned potential PET-OMat, first guess at the structure, which DFT may not use (12 atoms): 12 s on 4 vCPUs (AMD EPYC).", "r²SCAN+U single point, 5 runs: from 9 s (12 atoms, 72 k-points, light settings) to 35 s (24 atoms, 36 k-points, spin-polarised, light settings) on 4 vCPUs (Intel Xeon), summing to 1.8 min.", "r²SCAN+U single point, 3 runs (spin-polarised, light settings): from 14 s (24 atoms, 36 k-points) to 74 s (48 atoms, 48 k-points) on 16 vCPUs (Intel Xeon), summing to 1.7 min.", "r²SCAN+U relaxation, 4 runs (spin-polarised): from 10 s (12 atoms, 288 k-points, 2 steps) to 3.0 min (48 atoms, 72 k-points, 2 steps) on 16 vCPUs (Intel Xeon), summing to 3.8 min.", "r²SCAN+U single point with band energies, 2 runs (12 atoms, 288 k-points, spin-polarised): 11 s (bands at 16 k-points) and 20 s (bands at 60 k-points) on 16 vCPUs (Intel Xeon).", "r²SCAN+U single point with band energies (12 atoms, 36 k-points, bands at 10 k-points, spin-polarised): 18 s on 4 vCPUs (Intel Xeon).", "r²SCAN+U+SOC single point with band energies (12 atoms, 36 k-points, bands at 10 k-points): 27 s on 4 vCPUs (Intel Xeon).", "r²SCAN+U+SOC single point with band energies (12 atoms, 36 k-points, with a search for the band edges over many further k-points): 18 s on 16 vCPUs (Intel Xeon).", "Together these used 1.9 vCPU-hours."]}}